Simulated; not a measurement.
{"formula": "CaAu4Al", "space_group": "Cmcm", "property": "optical response and colour of a metal", "method": {"name": "r²SCAN", "program": "dft", "known_error": "In our tests on 21 metals, its reflectance near 633 nm missed the measured one by 4 percentage points in the median, but by 19 to 28 in copper, TiN and AuAl₂, and in an earlier test by 38 in VN."}, "notes": ["The spectrum is that of independent particles, without local fields or spin–orbit coupling. The free electrons' damping isn't calculated, but taken as 0.1 eV. The transitions between bands are smeared by 0.1 eV, and their lifetimes, which would smooth peaks and dips, are left out.", "A reflectance is a flat surface's at normal incidence, and the colour is that of its mirror reflection in daylight. They and ε are means over polarisations. The film is free-standing and has that mean ε, and the sunlight is AM1.5G. The sphere is far smaller than the wavelength, and a value for a range is a mean over photon energy.", "r²SCAN puts the filled d bands of Au too high, so any transitions from them begin too low, in a true metal by some tenths of an eV.", "The lowest plasmon is taken as the first energy at which ε₁ rises through zero with an ε₂ under 2, or under 5 if that zero is sharp."], "structure": {"cell": {"a": 4.231, "b": 16.697, "c": 6.606}, "sites": [["Ca", "4c", 0, 0.3926, 0.25], ["Au", "4a", 0, 0, 0], ["Au", "4c", 0, 0.5732, 0.25], ["Au", "8f", 0, 0.1729, 0.0385], ["Al", "4c", 0, 0.7301, 0.25]], "relaxed_in": "r²SCAN", "starting_structure": "a calculated one from the Alexandria database"}, "values": {"unscreened_plasma_energy_of_free_electrons_eV": 5.4, "least_unscreened_plasma_energy_over_polarisations_eV": 4.35, "polarisation_of_plasmon_and_onset": "along c", "lowest_plasmon_eV": null, "interband_onset_eV": null, "reflectance_percent": {"450 nm": 73, "550 nm": 78, "633 nm": 79, "650 nm": 80}, "permittivity_at_633_nm": {"ε1": -20, "ε2": 14}, "interband_ε2": {"0.5 eV": 113, "0.75 eV": 66, "1 eV": 59, "1.25 eV": 40, "1.5 eV": 28, "2 eV": 13, "3 eV": 4.6, "5 eV": 4.8}, "plasmonic_quality_−ε1/ε2_at_633_nm": 1.4, "colour_CIELAB": {"L*": 91, "a*": -1, "b*": 4, "C*": 5}, "sunlight_absorbed_by_an_opaque_piece_percent": 22, "daylight_through_a_10_nm_film_percent": 30, "width_of_hyperbolic_range_eV": 0.0, "absorption_of_a_small_sphere_in_water_um2_per_um3": {"400 to 700 nm": 23, "700 to 1350 nm": 2.5}, "mean_interband_ε2_from_800_to_2500_nm": 57}, "ground_state": {"method": "r²SCAN", "program": "dft", "energy_above_hull_meV_per_atom": 80, "magnetic_order": "none"}, "notes_on_the_results": {"notes": ["The free electrons' plasma energy is 5.40 eV (5.7 along a, 4.4 along b and 6.0 along c). The plasmon is given for light polarised along c, where the crystal conducts best. That polarisation's ε₁ first rises through zero at 7.18 eV, but with an ε₂ of 3.2 that is too damped to count as a plasmon. With such a loss a zero counts only if its width is under a fifth of its energy, and this one's width is more than that energy. That polarisation has no plasmon up to 22 eV.", "For light polarised along c, the ε₂ of the transitions between bands is already over 1 at 0.3 eV, the lowest energy that is looked at, so no onset is given.", "At 633 nm, depending on the polarisation, it reflects 78% along a, 78% along b and 83% along c, a contrast of 5 points.", "The absorption of a small sphere of it in water has no strong, clear peak between 0.5 and 5 eV, but rises to 78 μm² per μm³ by 5 eV. The sphere's plasmon needs ε₁ near −3.5 and a small ε₂.", "From 7.19 eV to 7.82 eV, ε₁ is negative for one polarisation and positive for another. But to count as hyperbolic it has to be larger in size than ε₂ in both, and no such range is 0.05 eV wide. Within that stretch it comes nearest at 7.58 eV, where ε is −0.16 + 2.9i along a, 0.00 + 2.3i along b and 0.17 + 3.1i along c."]}, "run_times": {"this_property": ["r²SCAN single point with independent-particle optics (12 atoms, 320 k-points, 80-point k-mesh for the optics, 170 bands, k·p interpolation between the k-points): 3.4 min on 4 vCPUs (Intel Xeon)."]}}